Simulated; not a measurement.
{"formula": "GeSb4S7", "space_group": "P-3m1", "property": "lattice thermal conductivity", "of": {"temperature_K": 300}, "method": {"name": "harmonic phonons by finite displacements in r²SCAN+rVV10", "program": "Our DFT code for the forces and phonopy 4.13 for the interpolation, with our own scripts for the force constants and sums", "known_error": "In our tests of r²SCAN, 11 of 136 crystals with a measured structure had an imaginary mode, and in 7 crystals whose lowest mode was at 20i to 73i cm⁻¹, VASP's lay within 9 cm⁻¹ of it."}, "notes": ["The values leave out spin–orbit coupling.", "The remaining notes are on the crystal's structure and ground state.", "Without spin–orbit coupling, a narrow gap in r²SCAN+rVV10 of a compound of Sb, Te, Hg or Tl can be too wide as well as too narrow."], "caution": "The crystal's structure or ground state is in some doubt; see the notes after the results.", "values": {"conductivity_W_per_m_K": null}, "structure": {"cell": {"a": 3.877, "c": 21.718}, "sites": [["Ge", "1a", 0, 0, 0], ["Sb", "2d", "1/3", "2/3", 0.1544], ["Sb", "2d", "1/3", "2/3", 0.4164], ["S", "1b", 0, 0, 0.5], ["S", "2c", 0, 0, 0.22], ["S", "2d", "1/3", "2/3", 0.6496], ["S", "2d", "1/3", "2/3", 0.9299]], "relaxed_in": "r²SCAN+rVV10", "starting_structure": "a calculated one from the Open Quantum Materials Database"}, "ground_state": {"method": "r²SCAN+rVV10", "program": "our DFT code", "energy_above_hull_meV_per_atom": 87, "magnetic_order": "none"}, "notes_on_the_results": {"notes": ["No conductivity was calculated, since the Boltzmann equation needs every phonon to be real.", "There are imaginary modes at 4 of the 4 wavevectors that were calculated. The lowest calculated mode is 90i cm⁻¹ at M. It has 42% of its kinetic energy on S, 39% on Ge and 19% on Sb. So the crystal would distort at 0 K, unless zero-point motion prevents it. Heat can make such a structure stable, which harmonic phonons can't show.", "The remaining notes are on the crystal's structure and ground state.", "Another structure of this formula, one built by analogy with a form of SnSb₄S₇, in space group P2_1/m, whose strongest bonds, judged by their lengths, form chains, lies 62 meV per atom below the crystal."]}, "run_times": {"this_property": ["Our DFT code, r²SCAN+rVV10 single point (12 atoms, 216 k-points): 16 s on 4 vCPUs (AMD EPYC).", "Our DFT code, r²SCAN+rVV10 single point, 47 runs: from 18 s (12 atoms, 216 k-points) to 54 s (24 atoms, 108 k-points) on 16 vCPUs, summing to 29 min.", "Our DFT code, r²SCAN DFPT permittivity and Born charges with their ground state (12 atoms, 200 k-points, 338-point k-mesh for the density and further k-points of its own for the field's response): 72 s on 16 vCPUs (AMD EPYC).", "phonopy, phonon spectrum and thermal properties from given force constants (12 atoms): 7 s on 4 vCPUs (Intel Xeon).", "phonopy, phonon density of states from given force constants (12 atoms): 4 s on 4 vCPUs (Intel Xeon).", "Together these used 8.1 vCPU-hours."]}}